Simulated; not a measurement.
{"property": "core-level binding energies and their shifts (XPS)", "molecule": "Al(iBu)3", "molecule_name": "triisobutylaluminium", "structure_from": "One conformer of a single free molecule, which r²SCAN+rVV10 in our DFT code relaxed from the learned potential OrbMol's. Some such vapours are largely dimers, and some of these compounds may never have been made.", "series": ["Core levels of compounds of Al, as free molecules, changing the ligands"], "definition": "A binding energy is the energy that takes one electron out of that atom's core shell, with the other electrons relaxed and the nuclei held, as in the main line of an X-ray photoelectron spectrum (XPS). It counts from the vacuum level. A shift is this line less the other, so that a positive one is a higher binding energy. Its initial-state part is the change in the depth of the shell's Kohn–Sham level without a hole, and its final-state part is the rest, which is negative where the hole is better screened. Satellites, multiplets and vibrations are left out.", "method": "Plane-wave PAW DFT in VASP 6.6.1, in r²SCAN, HSE06, RPBE and PBEsol, all on that one structure, with a cutoff of 450 eV, real-space projectors, Gaussian smearing of 0.05 eV and a cube 20 Å wide, with the Coulomb kernel cut off. The PAW files are Al_GW, C and H. Each energy is the difference of two self-consistent total energies, with and without the hole (ΔSCF). The hole is spherical and has no spin, and the rest of the core is frozen. The runs have no spin. The electron leaves the molecule. With a hole the bands' fillings are held, with few or no empty bands, so VASP's warnings of too few bands and of their order are expected. The energy is minimised until a step gains under 3 meV, or for at most 40 steps (twice, if those still gain over 30), in PBEsol from the ground state's orbitals, and then in each other functional from the last one's. That aims at the state which grows out of the ground state, though where the hole pulls an empty level down, electrons can drift into it. Charges are Bader's, from critic2, and count the hole's own. They're only a rough guide to a shift, since a hole makes its atom's basin swell, and the border between two atoms of one element moves easily.", "scale": "The calculation gives only differences, so each functional is made to match one measured line of each element, which no shift depends on: Al 2p3/2 at 72.7 eV from the Fermi level in aluminium (as given by Preobrajenski et al., 2021), with HSE06 made to match r²SCAN on AlCl3 gas instead; C 1s at 290.84 eV in CH4 gas (as given by Wang and Chong, 2025). ", "known_errors": "Our lab check was on free molecules. r²SCAN missed 90 measured shifts between two gases or two atoms of one by 0.14 eV on average, or 7% of their mean size (HSE06 by 0.16 eV, RPBE by 0.21 eV and PBEsol by 0.17 eV), and by 0.8 at most, and had the right sign in 86 of the 86 of 0.2 eV or more. That met our own marks. It didn't cover all of this molecule's elements. The scale of Al is set in a metallic crystal, and carries over to other materials less well. On such scales r²SCAN's binding energies of gases were off from measurements by -0.1 to +0.1 eV for Sn, -1.2 to -0.3 eV for Ti, -1.1 to -0.3 eV for Cr, +0.3 to +0.4 eV for Fe and +0.2 to +0.9 eV for Co (at most 0.3%), and no other element was tested. A distance between such a line and another element's has that error too, and shifts between like compounds should be surer. On the molecules by which we chose the PAW files, r²SCAN's shifts differed on average from those of all-electron PySCF, whose whole core relaxes, by 0.15 eV for Al (6%; 6 molecules; 0.09 eV in the final-state part alone) and 0.05 eV for C (1%; 10 molecules; 0.03 eV in the final-state part alone). A line also depends on its structure: bonds 0.02 Å shorter moved one molecule's Hf 4f by 0.22 eV.", "lines": [{"line": "Al 2p3/2", "atom": "Al1", "which_is": "Al bonded to 3 C", "atoms_like_it_with_itself": 1, "bond_lengths_ang": {"C": [1.96, 1.97, 1.97]}, "binding_energy_eV": {"r²SCAN": 78.68, "HSE06": 78.65, "RPBE": 78.62, "PBEsol": 78.65}, "shifts": [{"from": "free AlCl3's Al bonded to 3 Cl", "eV": {"r²SCAN": -3.96, "HSE06": -3.99, "RPBE": -3.77, "PBEsol": -3.76}, "initial-state_part_in_r²SCAN_eV": -3.57, "final-state_part_in_r²SCAN_eV": -0.39}], "in_r²SCAN": {"bader_charge_without_and_with_the_hole_e": [2.22, 2.2]}}, {"line": "C 1s", "atom": "C2", "which_is": "C bonded to 3 H and C", "atoms_like_it_with_itself": 6, "bond_lengths_ang": {"H": [1.09, 1.09, 1.09], "C": [1.53]}, "binding_energy_eV": {"r²SCAN": 290.12, "HSE06": 290.13, "RPBE": 290.08, "PBEsol": 290.15}, "shifts": [{"from": "free CH4's C bonded to 4 H", "eV": {"r²SCAN": -0.73, "HSE06": -0.71, "RPBE": -0.76, "PBEsol": -0.69}, "initial-state_part_in_r²SCAN_eV": 0.08, "final-state_part_in_r²SCAN_eV": -0.81}], "in_r²SCAN": {"bader_charge_without_and_with_the_hole_e": [0.0, -1.08], "range_of_the_like_atoms'_initial-state_shifts_from_this_one_eV": [-0.08, 0.34]}}, {"line": "C 1s", "atom": "C3", "which_is": "C bonded to H and 3 C", "atoms_like_it_with_itself": 3, "bond_lengths_ang": {"H": [1.1], "C": [1.53, 1.53, 1.54]}, "binding_energy_eV": {"r²SCAN": 290.37, "HSE06": 290.4, "RPBE": 290.31, "PBEsol": 290.47}, "shifts": [{"from": "free CH4's C bonded to 4 H", "eV": {"r²SCAN": -0.47, "HSE06": -0.44, "RPBE": -0.53, "PBEsol": -0.37}, "initial-state_part_in_r²SCAN_eV": 0.72, "final-state_part_in_r²SCAN_eV": -1.19}], "in_r²SCAN": {"bader_charge_without_and_with_the_hole_e": [0.06, -1.04], "range_of_the_like_atoms'_initial-state_shifts_from_this_one_eV": [-0.09, 0.04]}}, {"line": "C 1s", "atom": "C4", "which_is": "C bonded to 2 H, C and Al", "atoms_like_it_with_itself": 3, "bond_lengths_ang": {"H": [1.1, 1.1], "C": [1.54], "Al": [1.97]}, "binding_energy_eV": {"r²SCAN": 288.94, "HSE06": 288.98, "RPBE": 288.91, "PBEsol": 289.06}, "shifts": [{"from": "free CH4's C bonded to 4 H", "eV": {"r²SCAN": -1.9, "HSE06": -1.86, "RPBE": -1.93, "PBEsol": -1.78}, "initial-state_part_in_r²SCAN_eV": -0.44, "final-state_part_in_r²SCAN_eV": -1.46}], "in_r²SCAN": {"bader_charge_without_and_with_the_hole_e": [-0.64, -1.33], "range_of_the_like_atoms'_initial-state_shifts_from_this_one_eV": [-0.03, 0.02]}}], "agreement_of_the_functionals": {"shifts_whose_sign_they_agree_on": 4, "shifts_whose_sign_they_disagree_on": 0, "their_mean_span": "0.15 eV, or 9% of the shifts' mean size"}, "structure": {"about": "In Å. The atoms with lines are numbered.", "atoms": ["Al1 0.00 0.00 0.00", "C2 3.98 0.26 1.57", "C3 0.22 2.58 -1.32", "C4 -0.57 1.87 -0.20", "C 1.70 0.13 2.62", "C 2.48 0.49 1.36", "C 1.94 -0.31 0.16", "H 2.07 0.67 3.50", "H 0.64 0.37 2.53", "H 1.78 -0.94 2.83", "H 2.33 1.56 1.16", "H 4.54 0.52 0.68", "H 4.17 -0.80 1.79", "H 4.36 0.85 2.41", "H 2.16 -1.37 0.30", "H 2.48 -0.01 -0.75", "C -2.80 -0.47 1.79", "C -2.74 -1.10 0.40", "C -3.68 -2.30 0.32", "C -1.29 -1.48 0.05", "H -2.19 0.44 1.84", "H -3.82 -0.20 2.06", "H -2.42 -1.17 2.54", "H -3.09 -0.35 -0.32", "H -4.71 -2.02 0.55", "H -3.66 -2.75 -0.68", "H -3.37 -3.07 1.04", "H -1.27 -1.98 -0.93", "H -0.94 -2.24 0.75", "C 0.05 1.84 -2.64", "C -0.19 4.05 -1.47", "H 0.59 2.32 -3.45", "H 0.42 0.81 -2.58", "H -1.01 1.80 -2.92", "H 1.29 2.56 -1.06", "H -0.06 4.59 -0.54", "H 0.39 4.55 -2.25", "H -1.25 4.11 -1.75", "H -0.43 2.42 0.74", "H -1.64 1.94 -0.43"]}, "run_times": ["the ground state of a molecule in VASP, in PBEsol and then RPBE and then r²SCAN and then HSE06 (40 atoms): 353 s on 16 vCPUs (Intel Xeon).", "a core hole of a molecule in VASP, in PBEsol and then RPBE and then r²SCAN and then HSE06, 4 runs (40 atoms): 363 to 440 s each on 16 vCPUs (AMD EPYC, Intel Xeon)."]}